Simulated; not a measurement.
{"formula": "TiS2", "space_group": "P-3m1", "property": "infrared spectrum", "method": {"name": "r²SCAN+rVV10, from the harmonic vibrations at Γ and the Born charges, with the response to a field in r²SCAN", "program": "dft", "known_error": "In our tests of r²SCAN on 200 measured infrared and Raman lines of 41 crystals, half of the frequencies were within 1.6% and nine in ten within 7%, soft ones worst, but no intensity was compared with a measurement."}, "notes": ["By symmetry, the optical modes are A1g + Eg, seen in Raman spectra alone; and A2u + Eu, seen in infrared spectra alone.", "Only a few kinds of bond are examined in naming a mode's motion, so it may also stretch others.", "The lines are at their harmonic, transverse frequencies. Stability away from Γ wasn't calculated. Intensities are areas, averaged over directions and for a mole of the formula as it's written. A relative one has the largest as 100, and is null where symmetry forbids the line. Brackets give the direction of the field that is absorbed. Only the main shares of the kinetic energy are given."], "caution": "Some of these results are doubtful; see the notes after them.", "values": {"infrared_active_lines": 2, "strongest_line_cm-1": null}, "structure": {"cell": {"a": 3.411, "c": 5.74}, "sites": [["Ti", "1a", 0, 0, 0], ["S", "2d", "1/3", "2/3", 0.2448]], "relaxed_in": "r²SCAN+rVV10", "starting_structure": "a calculated one from the Alexandria database"}, "ground_state": {"method": "r²SCAN+rVV10", "program": "dft", "energy_above_hull_meV_per_atom": 0, "magnetic_order": "none"}, "notes_on_the_results": {"notes": ["In r²SCAN+rVV10 the gap is only 0.13 eV, under the 0.3 eV that we ask of an infrared spectrum. So the spectrum's numbers are only as calculated, and none but the number of lines counts as a value.", "The Born charges, as means over directions and each element's atoms, are 6.02 for Ti and −3.01 for S. A line's dipole needn't follow from the mean Born charges, since their principal values run from 2.01 to 8.03 for Ti and from −4.01 to −1.01 for S.", "The remaining notes are on the crystal's structure and ground state.", "The crystal's relaxation began in space group C2/m with 6 atoms in the primitive cell, and ended within 0.03 Å of the higher symmetry of space group P-3m1.", "In r²SCAN+rVV10, a gap as narrow as this crystal's is often half the real one, or less."]}, "run_times": {"this_property": ["r²SCAN+rVV10 finite-difference Γ-point phonons with their ground state (3 atoms, 847 k-points): 11 s on 16 vCPUs (AMD EPYC).", "r²SCAN DFPT permittivity and Born charges with their ground state (3 atoms, 847 k-points, 1,372-point k-mesh for the density and further k-points of its own for the field's response): 73 s on 4 vCPUs (AMD EPYC).", "Together these used 7.8 vCPU-minutes."]}}